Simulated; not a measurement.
{"formula": "FrK3H4", "space_group": "I4/mmm", "property": "spin–orbit splittings at the band edges", "method": {"name": "r²SCAN with spin–orbit coupling", "program": "dft", "known_error": "In our tests on 11 semiconductors with no atom heavier than tellurium, r²SCAN's split-off energies were typically 5% under the measured ones (in Carrier and Wei, arXiv:cond-mat/0403409), while its gaps are usually too narrow, and its spin splittings have had only one test against measurement (Sakano et al., arXiv:1205.3005)."}, "notes": ["The bands, and so the gap, were made self-consistent with spin–orbit coupling, with no atom moved.", "The crystal has an inversion, which with time reversal keeps every level twofold, so no band's spins are split.", "Coordinates of k are in the reciprocal axes of the conventional cell.", "The remaining notes are on the crystal's structure and ground state.", "Nearly all the compounds of Fr from which the hull is built are copies of like elements' compounds, so a missing competing phase is likelier than usual.", "The gap in r²SCAN+rVV10 is typically 20 to 30% too narrow, by our tests.", "With spin–orbit coupling a gap in r²SCAN+rVV10 is usually too narrow, so it needn't be nearer the real one than the gap without."], "structure": {"cell": {"a": 5.929, "c": 11.635}, "sites": [["Fr", "2a", 0, 0, 0], ["K", "2b", 0, 0, 0.5], ["K", "4d", 0, 0.5, 0.25], ["H", "4c", 0, 0.5, 0], ["H", "4e", 0, 0, 0.2698]], "relaxed_in": "r²SCAN+rVV10", "starting_structure": "a guess, made by putting other elements into another crystal's structure, with its cell estimated from like compounds, by learned potentials and a fit to DFT's volumes"}, "values": {"r²SCAN_gap_without_the_coupling_eV": 2.72, "r²SCAN_gap_with_the_coupling_eV": 2.61, "valence_top_at": "zone-boundary point k = (0.5, 0.5, 0)", "conduction_bottom_at": "zone-boundary point k = (0.5, 0.5, 0)", "valence_spin_splitting_meV": 0, "valence_spin_splitting_coefficient_α_eV_Å": 0, "conduction_spin_splitting_meV": 0, "conduction_spin_splitting_coefficient_α_eV_Å": 0}, "ground_state": {"method": "r²SCAN+rVV10", "program": "dft", "energy_above_hull_meV_per_atom": 42, "magnetic_order": "none"}, "notes_on_the_results": {"notes": ["Without the coupling, neither edge is a threefold level that lies clear of the other bands, so no split-off energy is given."]}, "run_times": {"this_property": ["r²SCAN single point, 2 runs (8 atoms): 3 s (75 k-points) and 9 s (200 k-points) on 4 vCPUs.", "r²SCAN single point with band energies, 3 runs (8 atoms, 75 k-points): from 6 s (bands at 13 k-points) to 10 s (bands at 51 k-points) on 4 vCPUs (Intel Xeon), summing to 22 s.", "r²SCAN+SOC single point with band energies (8 atoms, 75 k-points, with a search for the band edges over many further k-points): 38 s on 16 vCPUs (Intel Xeon).", "Together these used 12 vCPU-minutes."]}}